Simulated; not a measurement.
{"material": "amorphous C₃₈Si₃₂H₃₀ at 2.002 g/cm³", "nominal_atomic_percent": {"C": 38.0, "H": 30.0, "Si": 32.0}, "how_its_cells_were_made": "Learned potentials (NEPs) cooled 6 melts of about 127 atoms (starting temperature 3400 to 3900 K) at 7.3 to 140 K/ps, at the stated density. Of several coolings of each, the amorphous one of lowest energy was annealed by the learned potential PET-MAD. The amorphous ones were 6 from the NEP fitted to PBEsol. VASP, in r²SCAN+rVV10 without spin, then relaxed each glass's atoms at 0 K. Springs hindered gas molecules from forming while it was hot. The density is an input. So fast a quench leaves far more dangling bonds than a real film has, and the composition may really crystallise or unmix.", "cell": "Number 3 of 6. One cell's values scatter about the glass's.", "atoms_in_the_cell": {"C": 48, "H": 38, "Si": 40}, "structure": {"method": "A learned potential's quench, last relaxed in r²SCAN+rVV10 by our DFT code.", "cubic_cell_side_angstrom": 11.297, "positions_angstrom": {"C": [[6.22, 4.24, 2.75], [2.81, 1.97, 9.86], [2.56, 7.45, 3.03], [6.74, 8.21, 3.7], [7.65, 1.6, 5.83], [8.85, 0.14, 9.39], [5.39, 0.74, 6.75], [6.92, 0.49, 6.68], [6.09, 9.7, 8.63], [9.01, 3.19, 2.63], [1.36, 5.94, 5.4], [6.13, 3.47, 7.8], [8.45, 8.13, 9.39], [3.96, 8.56, 10.57], [6.6, 8.8, 0.45], [7.17, 1.19, 0.99], [0.42, 1.17, 7.74], [4.51, 9.59, 5.65], [6.15, 6.6, 9.68], [1.64, 3.16, 5.6], [5.49, 2.38, 4.73], [2.14, 11.16, 0.54], [0.98, 4.01, 8.62], [9.52, 0.59, 3.03], [4.17, 5.08, 6.1], [6.83, 7.54, 6.57], [3.09, 10.44, 8.62], [5.88, 1.07, 9.65], [7.85, 7.18, 3.84], [10.89, 2.07, 10.53], [1.04, 2.25, 2.59], [7.0, 2.01, 4.43], [3.2, 4.44, 3.25], [1.82, 5.29, 8.42], [4.12, 1.99, 1.64], [4.78, 1.19, 5.4], [5.05, 0.14, 10.7], [5.04, 10.49, 2.52], [4.77, 6.24, 1.17], [3.14, 2.01, 8.28], [7.48, 4.55, 5.57], [9.3, 3.05, 8.11], [5.47, 3.79, 10.85], [9.56, 10.04, 0.36], [10.19, 1.7, 0.34], [2.15, 4.01, 0.34], [3.14, 7.36, 7.79], [2.57, 0.27, 3.75]], "H": [[9.16, 7.36, 9.06], [2.14, 10.13, 0.93], [2.29, 0.14, 6.25], [0.62, 4.98, 2.42], [11.13, 7.13, 3.43], [0.2, 0.98, 4.9], [0.01, 0.85, 6.77], [7.13, 10.82, 6.17], [9.34, 6.49, 6.04], [1.44, 8.44, 9.58], [4.1, 10.09, 2.1], [8.86, 3.88, 1.79], [10.59, 10.19, 0.71], [10.08, 5.67, 8.29], [2.23, 5.06, 0.04], [8.83, 3.45, 9.03], [8.83, 7.68, 3.73], [10.52, 4.3, 4.48], [0.34, 7.6, 7.33], [7.83, 6.46, 3.01], [1.79, 5.87, 9.35], [3.76, 1.53, 5.64], [8.68, 1.26, 5.67], [2.76, 8.43, 2.59], [7.97, 2.94, 10.37], [9.07, 9.33, 1.02], [3.4, 8.78, 0.18], [9.64, 10.85, 2.71], [3.69, 8.86, 5.62], [9.68, 0.63, 4.11], [8.2, 6.46, 0.46], [0.98, 8.61, 4.9], [10.85, 9.48, 9.21], [4.45, 6.06, 5.69], [3.51, 5.99, 10.19], [1.11, 0.05, 0.21], [1.86, 10.72, 3.78], [5.94, 5.19, 3.25]], "Si": [[3.7, 5.56, 7.93], [3.6, 6.15, 2.51], [2.83, 8.65, 9.08], [4.58, 6.86, 10.76], [6.22, 9.05, 2.18], [2.46, 1.04, 2.03], [7.92, 1.54, 2.7], [1.13, 7.31, 4.15], [10.48, 2.01, 2.2], [1.68, 3.96, 2.16], [5.04, 1.94, 8.15], [6.0, 8.52, 5.33], [0.17, 4.48, 5.61], [2.7, 4.64, 5.06], [1.51, 6.7, 7.12], [1.61, 2.73, 7.43], [5.61, 4.8, 9.13], [5.66, 3.97, 6.0], [6.69, 2.33, 10.79], [7.46, 7.4, 10.84], [7.68, 3.7, 3.88], [5.77, 4.81, 1.07], [7.83, 3.17, 6.94], [10.61, 4.36, 7.82], [4.29, 10.99, 4.3], [6.83, 7.98, 8.36], [5.49, 9.64, 10.45], [9.49, 9.66, 9.8], [1.23, 3.04, 10.26], [3.22, 0.19, 10.3], [7.15, 0.03, 8.59], [2.13, 0.37, 7.71], [10.18, 1.49, 8.85], [5.38, 0.58, 1.22], [7.92, 6.38, 5.6], [1.38, 1.7, 4.38], [8.77, 0.44, 0.04], [4.66, 3.15, 3.1], [3.74, 3.01, 11.28], [4.69, 10.36, 7.45]]}}, "density": {"method": "It's an input.", "g_per_cm3": 2.0}, "pressure": {"method": "The static pressure at that density, in r²SCAN+rVV10 by our DFT code.", "known_error": "It was within 1.5 GPa of VASP's in 19 films. It depends on the quench, and isn't a prediction of a deposited film's stress.", "gpa": -4.2}, "thermal_conductivity": {"method": "Calculated by the harmonic theory of Allen and Feldman, in r²SCAN+rVV10 without spin, by our plane-wave PAW DFT code. That relaxed the cell's atoms again at its volume, to 0.003 eV/Å, and found its force constants by perturbation theory, at 500 eV and the k-point (¼, ¼, ¼). They were interpolated to 4×4×4 wavevectors. The long-ranged forces of the Born charges are left out in this cell, where the filled and empty levels at that k-point, which may be a defect's, lie within 0.5 eV, and the levels there are smeared by 0.05 eV. A mode's diffusivity sums its couplings to the others by the heat flux, and we gave that sum's delta function a Gaussian's standard deviation of 1.8 meV, which is four spacings of the lower half of the modes. The modes have Bose–Einstein statistics, and the structure is frozen at every temperature. Anharmonicity, the long free paths of sound waves, any electrons' heat and a film's interfaces are left out.", "known_error": "It failed its check, and can read far too low. For 17 films of silicon nitride, silicon and carbon at room temperature, it gave a median 0.7 of the measured value, and 0.4 to 1.0 for eight in ten. It told them apart no better than one constant does. Hydrogenated silicon came out at a third of the measured value, and a bulk diamond-like carbon at under a tenth. Three carbon films read 0.8 to 1.5 at room temperature, and 0.4 to 0.9 at 100 K.", "cautions": ["Some of these results are doubtful; see the notes after them."], "at_300_k_w_per_m_k": 0.729, "along_x_y_and_z_at_300_k_w_per_m_k": [0.591, 0.555, 1.04], "by_temperature_w_per_m_k": {"100 K": 0.321, "150 K": 0.479, "200 K": 0.592, "250 K": 0.671, "300 K": 0.729, "400 K": 0.801, "500 K": 0.843, "600 K": 0.868}, "notes_on_the_results": {"cautions": ["In this cell, halving or doubling the Gaussian changes the value at 100 K by 15%."]}}, "run_times": ["r²SCAN+rVV10 relaxation, perturbation theory and Allen–Feldman sums in our DFT code (126 atoms): 698 s on 16 vCPUs (AMD EPYC)."]}